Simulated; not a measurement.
{"formula": "CaMn2P2", "space_group": "I4/mmm", "property": "refractive index and optical absorption", "method": {"name": "r²SCAN by independent particles, moved to HSE06's gap, without excitons, local fields, phonons or spin–orbit coupling", "program": "dft", "known_error": "We have no test on magnets, and in our tests on 54 other crystals with direct gaps over 1.2 eV, it missed the refractive index measured below the gap by 3% on average."}, "notes": ["In a magnet one shift for all transitions is crude, and those within an ion's own shell, which colour many such crystals, are missing.", "HSE06 can hold up moments and open a false gap in a compound that is really a metal, as many with one d electron or a mixed valence are.", "The onsets share the error of HSE06's gap. In our tests on 44 magnetic insulators of 3d metals, HSE06 missed the measured gap, mostly an edge of absorption, by 0.7 eV on average, and was usually too wide.", "Coordinates of k are in the reciprocal axes of the conventional cell.", "The remaining notes are on the crystal's structure and ground state.", "r²SCAN can choose the wrong magnetic order, or give one to a crystal that really has none."], "caution": "The crystal's structure or ground state is in some doubt; see the notes after the results.", "structure": {"cell": {"a": 3.898, "c": 12.03}, "sites": [["Ca", "2a", 0, 0, 0], ["Mn", "4d", 0, 0.5, 0.25], ["P", "4e", 0, 0, 0.3664]], "relaxed_in": "r²SCAN", "starting_structure": "a calculated one from the Open Quantum Materials Database"}, "values": {"refractive_index_at_long_wavelengths": 3.74, "electronic_permittivity": 14.0, "refractive_index_at_589_nm": 3.92, "refractive_index_at_589_nm_by_polarisation": {"across c": 3.86, "along c": 4.02}, "birefringence_at_long_wavelengths": 0.155, "birefringence_at_589_nm": 0.16, "abbe_number": null, "onset_of_direct_absorption_at_1_per_μm_eV": 1.23, "onset_above_band_gap_eV": 0.46, "onset_of_direct_absorption_at_10_per_μm_eV": 1.36, "direct_absorption_at_589_nm_per_μm": 24, "efficiency_of_an_ideal_solar_cell_0.5_μm_thick_by_direct_absorption_percent": 17.0}, "ground_state": {"method": "r²SCAN", "program": "dft", "energy_above_hull_meV_per_atom": 68, "magnetic_order": "antiferromagnetic"}, "notes_on_the_results": {"notes": ["Every transition is moved up by 0.56 eV, which makes the least direct gap 1.23 eV, as in HSE06. The band gap in HSE06 is 0.77 eV, and without phonons nothing is absorbed between the two.", "The transition across r²SCAN's least direct gap, at a point near k = (0, 0, 0.67), is allowed: its Kane energy 2|p|²/m is 1.71 eV, as a mean over polarisations (2.6 across c and 0.00 along c). That is summed over the 2 transitions within about 0.03 eV of the lowest.", "Up to 8 eV, the mean ε₂, smoothed by 0.1 eV, has peaks of 12 at 1.6 eV, 14 at 3.6 eV and 8.4 at 5.2 eV.", "Light of 589 nm lies above the direct gap, so the index there is the real part of a complex one, which we haven't tested and which can change fast with the wavelength. The mean index doesn't rise from 656 nm to 486, where it is 3.76 and 3.57, so it has no Abbe number.", "Sunlight (AM1.5G) offers 56.2 mA/cm² above the band gap of 0.77 eV, of which a film 500 nm thick on a mirror, with no reflection at its front, absorbs 38.4 by direct transitions. With only the radiative loss of a perfect absorber with that gap, a film's efficiency would be 17.0%. With so indirect a gap a real film also absorbs with a phonon's help, as silicon does, and could be far more efficient.", "The remaining notes are on the crystal's structure and ground state.", "The crystal lies 68 meV per atom above another structure of this formula, one from the Materials Project in space group P-3m1.", "Calculated moments can open a gap as narrow as this crystal's in one that is really a metal, as r²SCAN's do in TaSe₂, though a real gap may also be wider."]}, "run_times": {"this_property": ["HSE06 single point with band energies (5 atoms, 72 k-points, bands at 6 k-points, spin-polarised): 19 s on 16 vCPUs (Intel Xeon).", "HSE06 single point (5 atoms, 72 k-points, spin-polarised): 21 s on 16 vCPUs (AMD EPYC).", "r²SCAN single point with independent-particle optics, 2 runs (5 atoms, 400 k-points, spin-polarised): 18 s (1 k-point for the optics, 23 empty bands) and 3.0 min (34 empty bands, k·p interpolation between the k-points) on 4 vCPUs (AMD EPYC).", "Together these used 24 vCPU-minutes."]}}